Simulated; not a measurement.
{"molecule": "CH2FCHF", "what": "The cross section and rate for the ionisation of 1,2-difluoroethyl radical by electrons, with its polarisability, in the gas", "formula": "C2H3F2", "smiles": "F[CH]CF", "about": "Each species is calculated as one molecule in vacuum, in its lowest form found. Molecules are chosen to fill series, and some have never been made.", "series": ["The ions of fluoroethyl radicals, in the gas"], "method": {"structure": "The lowest form found of the neutral, a doublet, from starts that the learned potential OrbMol-v2 proposed. It was relaxed in ωB97X-D3(BJ), in PySCF.", "cross_section": "The binary-encounter-Bethe (BEB) model of Kim and Rudd (Phys. Rev. A 50, 3954), a formula with no fitted constant, on the binding and kinetic energies of Hartree–Fock orbitals from PySCF 2.15.1. Those are in def2-TZVP. The level with the largest share (100%) of the orbital that ωB97X-D3(BJ)'s ion lacks is moved to ωB97M-V's vertical ionisation energy, as is any that lies above that, and the others keep Hartree–Fock's energies, which are often too deep. The rates depend strongly on those levels, so they're rougher than the peak. It's the total over all the ions that a collision gives, but leaves out excitation followed by autoionisation. Orbitals of like energies are listed together.", "on_G₀W₀'s_levels": "The same sum, on ωB97X-D3(BJ)'s orbitals in that basis, with their binding energies from PySCF's G₀W₀ (density-fitted, by analytic continuation), and with no level moved. Each estimates a band of the photoelectron spectrum, without spin–orbit coupling, though beyond about 20 eV a real band often breaks up into satellites. Levels that DFT puts deeper than 40 eV only keep DFT's energies, and are marked so. A level's make-up is Löwdin's, in the free atoms' orbitals. Each spin has levels of its own, which only roughly stand for the ion's multiplets.", "dipole_and_polarisability": "ωB97M-V without its VV10 term, in PySCF, with all electrons in x2c-TZVPPall and diffuse functions. The polarisability is the electronic part alone, from the dipole in small static fields."}, "checks_against_measurements": ["On 13 measured peak cross sections of main-group molecules (etchants, CO2 and halides of Si, Ga, Ge and Sn), BEB on Hartree–Fock's levels is off by a mean of 1.54 Å² (20.6%), and it misses the limits that were set beforehand (20% in values, 50% in their differences, and 85% of those with the right sign). Its mean signed error is -9.8%, and its largest is 3.71 Å². Its differences between related molecules are 38% off, and 10 of the 11 that are clearly not zero have the right sign. On those 13, BEB on G₀W₀'s levels is off by 22.7%, and misses the limits too. On 7 more (alcohols, oxides of nitrogen and C2H2), which are too few to judge, the two are off by 12.5% and 20.6%, or 16.1% and 19.5% with a rough value for SiMe4.", "The rates, and the cross sections away from the peak, aren't checked.", "On 240 measured photoelectron bands up to 20 eV, of 50 small closed-shell molecules with no metal (matched in order), G₀W₀ is off by a mean of 0.24 eV (1.6%) and at most 1.0 eV, which passes the limit of 3% that was set beforehand. On 58 measured first bands of closed shells, many with heavy atoms, G₀W₀ is off by a mean of 0.15 eV (1.3%) and at most 0.5 eV, which passes the limit of 3% that was set beforehand. Radicals' aren't checked.", "On 16 measured polarisabilities (of hydrides, halides, three metallocenes and OsO4), ωB97M-V is off by a mean of 0.31 Å³ (3.6%), which passes the limit of 6% that was set beforehand, as do its trends. It had no case like this one, so this counts as unchecked."], "vertical_ionisation_energy_eV": {"ωB97M-V": 9.41, "PBE0-D3(BJ)": 9.6, "r²SCAN-D4": 9.59, "B2GP-PLYP-D3(BJ)": 9.5, "CCSD(T)": 9.48}, "Hartree–Fock_orbitals_[binding_eV,kinetic_eV,electrons]": [[10.9, 51.8, 1, "moved to the ionisation energy"], [14.5, 55.9, 2], [14.9, 59.5, 2], [17.0, 74.3, 2], [17.8, 79.4, 1], [18.6, 69.2, 3], [18.8, 73.5, 1], [19.6, 65.8, 2], [20.2, 67.0, 1], [20.4, 55.7, 2], [23.2, 59.7, 1], [24.1, 56.2, 1], [27.9, 49.3, 1], [28.9, 50.4, 1], [43.1, 100.6, 2], [44.4, 100.3, 2], [308.2, 436.0, 4], [715.6, 1013.4, 4]], "BEB_cross_section_Å²": {"10 eV": 0.0324, "12 eV": 0.148, "15 eV": 0.326, "20 eV": 1.03, "30 eV": 2.92, "50 eV": 5.03, "70 eV": 5.86, "100 eV": 6.17, "200 eV": 5.47, "500 eV": 3.5, "1000 eV": 2.2}, "its_peak": {"eV": 102, "Å²": 6.17}, "BEB_rate_coefficient_for_Maxwellian_electrons_m³_per_s": {"kT = 2 eV": {"value": 7.3e-17, "with_the_methods'_highest_and_lowest_ionisation_energies": [6.5e-17, 7.3e-17]}, "kT = 3 eV": {"value": 5.9e-16, "with_the_methods'_highest_and_lowest_ionisation_energies": [5.5e-16, 5.9e-16]}, "kT = 5 eV": {"value": 4.4e-15, "with_the_methods'_highest_and_lowest_ionisation_energies": [4.3e-15, 4.4e-15]}, "kT = 10 eV": {"value": 2.9e-14, "with_the_methods'_highest_and_lowest_ionisation_energies": [2.8e-14, 2.9e-14]}}, "on_G₀W₀'s_levels": {"G₀W₀_levels_[binding_eV,kinetic_eV,electrons,make-up]": [[9.5, 54.8, 1, "71% C 2p, 23% F 2p"], [13.4, 68.9, 3, "59% F 2p, 22% C 2p"], [13.5, 71.8, 1, "65% F 2p"], [15.2, 80.4, 2, "82% F 2p"], [16.1, 77.8, 1, "85% F 2p"], [16.8, 57.4, 1, "50% F 2p, 30% C 2p"], [16.9, 66.5, 2, "64% F 2p, 23% C 2p"], [17.3, 65.5, 1, "62% F 2p, 24% C 2p"], [17.9, 68.3, 1, "65% F 2p, 26% C 2p"], [18.0, 60.4, 2, "51% F 2p, 40% C 2p"], [18.7, 49.4, 1, "39% C 2p, 38% F 2p"], [19.0, 51.4, 1, "40% F 2p, 38% C 2p"], [21.6, 58.6, 2, "34% F 2p, 24% C 2s"], [25.0, 51.6, 1, "49% C 2s"], [25.5, 52.3, 1, "50% C 2s"], [37.2, 99.9, 2, "80% F 2s"], [38.7, 100.1, 2, "78% F 2s"], [282.1, 435.6, 4, "99% C 1s", "DFT's"], [673.9, 1012.8, 4, "100% F 1s", "DFT's"]], "BEB_cross_section_Å²": {"10 eV": 0.023, "12 eV": 0.13, "15 eV": 0.404, "20 eV": 1.41, "30 eV": 3.6, "50 eV": 5.9, "70 eV": 6.75, "100 eV": 7.03, "200 eV": 6.16, "500 eV": 3.91, "1000 eV": 2.45}, "its_peak": {"eV": 98, "Å²": 7.03}, "BEB_rate_coefficient_for_Maxwellian_electrons_m³_per_s": {"kT = 2 eV": 7.7e-17, "kT = 3 eV": 7e-16, "kT = 5 eV": 5.4e-15, "kT = 10 eV": 3.5e-14}, "agreement": "Its first level, at 9.54 eV, is 1% above ωB97M-V's vertical ionisation energy. Its peak is 14% above that on Hartree–Fock's levels, and its rate at kT = 3 eV is 18% above theirs."}, "in_ωB97M-V": {"dipole_moment_D": 2.0, "mean_polarisability_Å³": 4.36}, "atoms_in_ωB97X-D3(BJ)_Å": "F 0.000 0.000 0.000; C -0.795 -0.770 0.752; C -2.242 -0.526 0.648; F -2.633 0.588 1.416; H -0.296 -1.214 1.606; H -2.796 -1.388 1.025; H -2.525 -0.316 -0.387", "run_times": ["ωB97X-D3(BJ) relaxations of a neutral species, with its vibrations, and its single points in four functionals and with spin–orbit coupling, and its ions at that structure, its Hartree–Fock orbitals and its dipole in small fields, in PySCF (7 atoms): 325 s on 4 vCPUs (AMD EPYC).", "ωB97X-D3(BJ) single points of a neutral and its cation, with the neutral's Hartree–Fock orbitals and G0W0 levels, in PySCF (7 atoms): 29 s on 4 vCPUs (AMD EPYC)."]}